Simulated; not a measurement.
{"material": "amorphous SiO₂/largely crystalline HfO₂ with an oxide layer of 75% Ba and 25% W", "family": "dipole layers between amorphous silica and largely crystalline hafnia", "design": {"dopant": "W", "codopant": "Ba", "share": 75}, "added_cations_1e14_per_cm2": {"Ba": 5.44, "W": 1.81}, "method": "Learned potentials made this structure. NEP89 quenched the two films, and PET-MAD relaxed them, and then, with every mass set to 25 u, melted the middle of the stack at 5000 K, held it at 3200 K for 4.5 ps, cooled it to 1400 K in 9 ps and then to 100 K, and relaxed it. r²SCAN at 500 eV (PAW, Γ point, dipole correction) then relaxed it for up to 12 steps, towards 0.12 eV/Å. Atoms tagged 0 stayed where the potentials put them, and those tagged 2 moved as one body. The undoped stacks' and crystalline oxides' values were calculated beforehand in the DFT code, with the same PAW files. A threshold shift is the vacuum step of a blank, which is the same stack with a layer of HfO₂, less this stack's.", "check_against_measurements": "This method missed its check: for six elements, differences between mean shifts were 0.32 V off, where 0.25 was allowed and predicting no change gives 0.44. That supports a large change's direction, and not its size. The other quantities are unchecked. No measured shift was compared for Ba. No measured shift was compared for W.", "limits": "There is no silicon channel, gate metal or fixed charge, and the layer was put at the interface by hand. The potentials have no explicit long-range electrostatics. PET-MAD's energies favour large dipoles more than r²SCAN's do, so it probably exaggerates differences between layers. The slab's free faces can set its gap. The melt's height is fixed by an assumed volume for each oxide, which the added thickness mostly repeats.", "note": "This is one small glass. Its step scatters from glass to glass by 0.6 to 1.2 V, depending on the layer, so only the mean of many is a prediction. A state's shares are as the DFT code divides it among the atoms, and another division would give other shares.", "zero_of_the_shifts": "The blank only adds HfO₂ to HfO₂, which should shift nothing, yet its vacuum step lies 0.26 ± 0.05 V from that of the stack with no layer, for an unknown cause. So the zero of these shifts is unsure by about that much, and those from the blank were mostly more negative than the measured ones.", "threshold_shift_of_all_cells_V": {"mean": -1.109, "standard_error": 0.077, "cells": 126, "mean_from_the_stack_with_no_layer": -0.844}, "r2SCAN": {"vacuum_step_hafnia_less_silica_eV": -0.172, "slab_gap_eV": 2.499, "highest_filled_state_shares": {"Si": 0.0, "O": 0.94, "Hf": 0.06, "Ba": 0.0, "W": 0.0}, "lowest_empty_state_shares": {"Si": 0.0, "O": 0.39, "Hf": 0.04, "Ba": 0.02, "W": 0.54}, "threshold_shift_V": -0.988, "largest_force_left_eV_per_angstrom": 0.091, "dopants": {"Ba": {"effective_coordination_number": 5.3, "oxygen_bond_angstrom": 2.663, "share_of_its_oxygens_on_Si": 0.28, "share_of_its_oxygens_on_Hf": 0.68}, "W": {"effective_coordination_number": 4.82, "oxygen_bond_angstrom": 1.862, "share_of_its_oxygens_on_Si": 0.0, "share_of_its_oxygens_on_Hf": 0.73}}, "Si_O_Si_bridges": 46, "oxygens_on_one_Si": 5, "O_O_bonds": 0}, "structure_from_the_learned_potentials": {"cell_angstrom": [10.5, 10.5, 30.0], "elements": "Si Si O O Si O Si O Si Si O O O O O O Si O O Si O O Si O O O O O Si O O O O Si O O Si Si O O Si O Si Si O O Si Si O O O O O O Si O O O O O O O Si O O Si O Si Si O O Si O O O O O O Hf O Hf O O O Hf O O O O O O O Hf O O Hf O O O Hf O Hf Hf Hf Hf O Hf O Hf Hf O Hf O O O O O Hf O O Hf Hf O O Hf Hf O O O O O O O O O Hf Hf O O O Hf O Hf Hf O Ba O Ba O O Ba O O O W O O Ba Ba Ba O O O W", "tags": "01010000111000011101111001001111111001100001110001010110001110011110111022211112211121111122122211112122122121122121211221212111121112221121111211111111111111111111", "positions_angstrom": [[4.026, 0.804, 6.058], [8.976, 4.152, 10.626], [7.85, 9.579, 5.212], [7.727, 6.836, 9.649], [6.425, 9.243, 5.97], [7.815, 1.216, 8.426], [9.622, 6.257, 5.887], [5.628, 2.714, 8.705], [4.83, 7.677, 10.876], [2.888, 2.365, 10.824], [3.015, 4.347, 13.799], [0.784, 2.546, 5.367], [5.471, 4.987, 5.418], [0.204, 5.222, 5.187], [9.85, 6.064, 7.506], [5.275, 7.656, 9.304], [7.004, 2.217, 9.385], [1.85, 9.744, 9.245], [6.724, 6.075, 7.479], [6.321, 6.464, 8.948], [1.407, 5.434, 11.908], [3.685, 3.686, 10.231], [1.694, 4.162, 12.938], [9.876, 7.841, 5.54], [8.093, 5.905, 5.378], [4.433, 9.135, 11.328], [2.8, 4.302, 5.306], [1.184, 4.244, 7.38], [7.74, 6.835, 11.261], [8.217, 0.075, 12.304], [1.641, 6.075, 9.235], [2.199, 1.784, 9.463], [6.638, 1.44, 10.731], [4.702, 3.994, 9.004], [5.625, 5.164, 9.636], [3.598, 0.368, 7.591], [8.024, 10.09, 8.335], [2.003, 6.438, 10.8], [6.157, 7.058, 11.734], [4.524, 2.376, 5.902], [1.084, 0.961, 5.67], [5.212, 10.276, 5.586], [9.383, 9.387, 5.782], [8.853, 9.529, 11.264], [9.409, 3.036, 11.667], [3.996, 1.433, 11.55], [1.238, 4.073, 5.768], [2.177, 0.593, 8.38], [4.113, 4.438, 7.559], [3.574, 10.095, 13.856], [6.049, 7.687, 5.571], [3.619, 6.6, 11.088], [2.629, 0.649, 5.189], [8.121, 9.538, 9.832], [6.862, 0.998, 12.261], [6.734, 9.429, 7.572], [9.28, 9.691, 7.387], [1.032, 0.646, 7.258], [7.838, 3.563, 9.643], [1.81, 2.872, 11.905], [1.355, 7.887, 11.092], [10.432, 10.447, 5.089], [4.257, 4.004, 6.001], [7.09, 2.311, 13.176], [8.305, 5.35, 11.605], [1.399, 9.471, 10.768], [10.144, 4.618, 9.63], [0.467, 5.274, 8.4], [3.988, 10.422, 12.321], [10.38, 9.952, 11.097], [2.255, 10.254, 11.859], [6.55, 6.152, 5.885], [5.591, 9.814, 24.099], [8.057, 8.395, 22.757], [3.042, 9.938, 24.213], [9.531, 6.49, 20.477], [3.828, 1.294, 18.296], [0.249, 1.133, 22.17], [5.165, 4.766, 20.158], [0.064, 9.966, 24.256], [9.893, 1.392, 23.903], [4.255, 6.699, 19.984], [0.311, 8.256, 22.158], [7.053, 10.081, 16.702], [9.66, 4.729, 23.77], [2.776, 9.715, 16.534], [9.854, 9.949, 16.613], [1.559, 6.407, 20.427], [6.504, 1.992, 18.609], [4.482, 2.985, 20.44], [3.153, 6.596, 24.14], [8.081, 4.543, 22.586], [5.147, 1.225, 19.809], [0.657, 3.054, 24.049], [8.526, 6.421, 24.23], [6.813, 10.0, 22.53], [9.253, 2.967, 16.869], [9.448, 9.776, 19.977], [5.499, 5.014, 22.143], [8.029, 6.384, 19.121], [5.621, 1.339, 22.294], [2.776, 6.487, 18.625], [4.296, 8.278, 23.651], [1.986, 3.05, 22.524], [5.532, 8.341, 20.048], [2.809, 8.305, 22.237], [1.698, 10.001, 22.606], [8.12, 4.35, 14.573], [4.348, 1.092, 23.904], [0.025, 1.109, 20.037], [5.056, 3.966, 15.838], [9.718, 8.07, 23.808], [0.466, 6.481, 24.112], [5.484, 8.389, 22.045], [2.886, 4.843, 22.296], [9.383, 2.861, 20.258], [5.874, 1.782, 24.911], [8.221, 3.058, 18.706], [6.984, 5.757, 17.202], [8.744, 3.001, 24.612], [7.022, 6.37, 22.713], [0.3, 4.678, 20.025], [8.132, 0.911, 23.182], [4.175, 9.681, 19.517], [4.416, 4.979, 23.805], [9.074, 3.01, 13.635], [6.572, 10.171, 20.466], [0.981, 1.139, 18.212], [6.869, 8.105, 18.572], [3.572, 3.056, 23.974], [1.687, 8.192, 18.546], [9.326, 4.855, 18.532], [1.383, 2.961, 20.487], [5.645, 6.808, 24.087], [2.826, 1.187, 22.382], [1.78, 6.505, 22.542], [8.308, 9.557, 18.094], [1.457, 10.072, 20.435], [6.104, 4.334, 24.591], [0.36, 4.78, 22.148], [2.546, 10.194, 18.358], [6.993, 4.5, 19.504], [0.179, 8.153, 19.962], [6.933, 2.848, 23.672], [4.358, 4.874, 18.205], [9.759, 5.508, 16.029], [8.671, 8.011, 11.86], [2.733, 3.106, 17.001], [8.999, 1.075, 18.36], [3.991, 6.934, 16.953], [5.38, 4.589, 13.035], [1.088, 1.562, 15.711], [6.836, 6.733, 20.709], [0.376, 3.993, 13.912], [5.319, 5.603, 16.543], [9.39, 7.765, 18.238], [9.14, 1.365, 14.906], [5.013, 8.962, 15.538], [1.268, 9.742, 14.38], [6.522, 1.784, 15.771], [5.547, 6.43, 14.966], [5.664, 0.145, 12.876], [1.473, 5.019, 18.264], [10.061, 1.268, 16.558]]}, "structure_after_r2SCAN": {"cell_angstrom": [10.5, 10.5, 30.0], "elements": "Si Si O O Si O Si O Si Si O O O O O O Si O O Si O O Si O O O O O Si O O O O Si O O Si Si O O Si O Si Si O O Si Si O O O O O O Si O O O O O O O Si O O Si O Si Si O O Si O O O O O O Hf O Hf O O O Hf O O O O O O O Hf O O Hf O O O Hf O Hf Hf Hf Hf O Hf O Hf Hf O Hf O O O O O Hf O O Hf Hf O O Hf Hf O O O O O O O O O Hf Hf O O O Hf O Hf Hf O Ba O Ba O O Ba O O O W O O Ba Ba Ba O O O W", "tags": "01010000111000011101111001001111111001100001110001010110001110011110111022211112211121111122122211112122122121122121211221212111121112221121111211111111111111111111", "positions_angstrom": [[4.026, 0.804, 6.058], [8.986, 4.142, 10.61], [7.85, 9.579, 5.212], [7.742, 6.843, 9.632], [6.425, 9.243, 5.97], [7.815, 1.216, 8.426], [9.622, 6.257, 5.887], [5.628, 2.714, 8.705], [4.844, 7.68, 10.868], [2.888, 2.376, 10.801], [3.04, 4.378, 13.767], [0.784, 2.546, 5.367], [5.471, 4.987, 5.418], [0.204, 5.222, 5.187], [9.85, 6.064, 7.506], [5.292, 7.668, 9.298], [7.013, 2.232, 9.378], [1.873, 9.744, 9.245], [6.724, 6.075, 7.479], [6.329, 6.467, 8.947], [1.434, 5.428, 11.863], [3.67, 3.701, 10.207], [1.718, 4.176, 12.915], [9.876, 7.841, 5.54], [8.093, 5.905, 5.378], [4.431, 9.12, 11.348], [2.8, 4.302, 5.306], [1.184, 4.244, 7.38], [7.761, 6.839, 11.242], [8.247, 0.08, 12.306], [1.65, 6.088, 9.204], [2.18, 1.796, 9.447], [6.68, 1.478, 10.741], [4.708, 3.999, 9.002], [5.634, 5.167, 9.632], [3.598, 0.368, 7.591], [8.024, 10.09, 8.335], [2.023, 6.442, 10.768], [6.178, 7.058, 11.711], [4.524, 2.376, 5.902], [1.084, 0.961, 5.67], [5.212, 10.276, 5.586], [9.383, 9.387, 5.782], [8.87, 9.536, 11.258], [9.402, 3.023, 11.651], [4.005, 1.427, 11.48], [1.238, 4.073, 5.768], [2.177, 0.593, 8.38], [4.113, 4.438, 7.559], [3.609, 10.253, 13.859], [6.049, 7.687, 5.571], [3.636, 6.599, 11.057], [2.629, 0.649, 5.189], [8.124, 9.54, 9.832], [6.899, 1.014, 12.264], [6.734, 9.429, 7.572], [9.28, 9.691, 7.387], [1.032, 0.646, 7.258], [7.852, 3.582, 9.607], [1.828, 2.868, 11.905], [1.366, 7.882, 11.068], [10.432, 10.447, 5.089], [4.257, 4.004, 6.001], [7.112, 2.314, 13.196], [8.325, 5.354, 11.578], [1.416, 9.466, 10.768], [10.167, 4.611, 9.632], [0.467, 5.274, 8.4], [4.015, 10.452, 12.301], [10.396, 9.95, 11.071], [2.276, 10.243, 11.857], [6.55, 6.152, 5.885], [5.706, 9.947, 24.069], [8.171, 8.527, 22.727], [3.156, 10.07, 24.182], [9.622, 6.619, 20.46], [3.929, 1.434, 18.256], [0.368, 1.277, 22.142], [5.244, 4.892, 20.142], [0.179, 10.098, 24.226], [10.007, 1.524, 23.873], [4.339, 6.831, 19.961], [0.423, 8.378, 22.126], [7.132, 10.228, 16.72], [9.774, 4.861, 23.74], [2.854, 9.86, 16.51], [9.914, 10.081, 16.626], [1.66, 6.536, 20.39], [6.593, 2.124, 18.622], [4.562, 3.116, 20.419], [3.267, 6.728, 24.11], [8.196, 4.676, 22.556], [5.227, 1.351, 19.793], [0.771, 3.187, 24.019], [8.64, 6.553, 24.2], [6.927, 10.132, 22.5], [9.276, 3.088, 16.857], [9.554, 9.902, 19.97], [5.628, 5.126, 22.114], [8.114, 6.514, 19.116], [5.735, 1.471, 22.264], [2.865, 6.623, 18.598], [4.41, 8.41, 23.621], [2.1, 3.183, 22.494], [5.612, 8.473, 20.023], [2.923, 8.437, 22.207], [1.812, 10.133, 22.576], [8.116, 4.414, 14.529], [4.462, 1.224, 23.873], [0.126, 1.24, 20.023], [5.119, 4.124, 15.794], [9.833, 8.202, 23.778], [0.58, 6.613, 24.082], [5.587, 8.538, 22.017], [3.001, 4.975, 22.266], [9.49, 2.994, 20.262], [5.988, 1.914, 24.881], [8.308, 3.194, 18.732], [7.086, 5.871, 17.165], [8.858, 3.133, 24.582], [7.136, 6.502, 22.683], [0.406, 4.804, 19.997], [8.246, 1.043, 23.152], [4.261, 9.81, 19.487], [4.53, 5.111, 23.775], [9.086, 3.066, 13.63], [6.681, 10.29, 20.415], [1.063, 1.277, 18.186], [6.941, 8.21, 18.536], [3.687, 3.188, 23.944], [1.788, 8.326, 18.514], [9.411, 4.977, 18.519], [1.493, 3.102, 20.453], [5.759, 6.94, 24.057], [2.94, 1.319, 22.352], [1.894, 6.637, 22.512], [8.366, 9.685, 18.121], [1.561, 10.214, 20.401], [6.219, 4.466, 24.561], [0.478, 4.919, 22.118], [2.635, 10.34, 18.334], [7.076, 4.637, 19.501], [0.274, 8.275, 19.929], [7.048, 2.98, 23.642], [4.463, 5.011, 18.17], [9.744, 5.604, 16.03], [8.689, 8.013, 11.849], [2.818, 3.241, 16.948], [9.08, 1.214, 18.375], [4.087, 7.082, 16.932], [5.451, 4.634, 13.085], [1.122, 1.711, 15.694], [6.924, 6.877, 20.687], [0.392, 4.031, 13.871], [5.405, 5.75, 16.52], [9.472, 7.899, 18.224], [9.171, 1.457, 14.924], [5.107, 9.112, 15.505], [1.328, 9.903, 14.416], [6.578, 1.94, 15.852], [5.626, 6.566, 14.934], [5.694, 0.136, 12.81], [1.563, 5.155, 18.223], [10.111, 1.395, 16.572]]}, "run_times": ["melt and quench of 2 cells with the learned potential PET-MAD, 64 runs (164 atoms): 1,806 to 5,911 s each on 4 vCPUs (AMD EPYC, Intel Xeon).", "r²SCAN relaxation, 127 runs (164 atoms): 127 to 850 s each on 16 vCPUs (AMD EPYC, Intel Xeon).", "HSE06 single point, 4 runs (164 atoms): 457 to 719 s each on 16 vCPUs (AMD EPYC)."]}